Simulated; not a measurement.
{"formula": "ScPt2Au", "space_group": "I4/mmm", "property": "Mössbauer parameters", "of": {"nucleus": "197Au"}, "method": {"name": "r²SCAN", "program": "dft", "known_error": "Those of linear gold(I) were 11 to 38% too small, and those of square-planar gold(III) up to 1.9 mm/s off, most of all where the measured one is near zero."}, "notes": ["Spin–orbit coupling is left out, which can move the gradients at and beside Pt and Au. In our tests it moved some heavy elements' by next to nothing, and Bi's in Bi₂Se₃ by over half.", "The line was fitted to shifts from −1.47 to +2.45 mm/s, so one outside that range may be further off."], "caution": "The crystal's structure or ground state is in some doubt; see the notes after the results.", "values": {"sites": {"Au": {"isomer_shift_mm_per_s": null, "quadrupole_splitting_mm_per_s": -2.6, "Vzz_1e21_V_per_m2": -24.5, "asymmetry": 0, "Vzz_axis": "along c"}}}, "structure": {"cell": {"a": 4.06, "c": 8.014}, "sites": [["Sc", "2a", 0, 0, 0], ["Pt", "4d", 0, 0.5, 0.25], ["Au", "2b", 0, 0, 0.5]], "relaxed_in": "r²SCAN", "starting_structure": "a calculated one from the Alexandria database"}, "ground_state": {"method": "r²SCAN", "program": "dft", "energy_above_hull_meV_per_atom": 57, "magnetic_order": "none"}, "notes_on_the_results": {"notes": ["The parameters are for atoms at rest. Velocities are for the γ ray of 77.3 keV. The splitting has the sign of eQVzz, for the ground level's tabulated quadrupole moment Q of +547 mb (Stone, IAEA, INDC(NDS)-0833, 2021).", "At Au the isomer shift comes out as +2.56 mm/s.", "By Löwdin's projections in the DFT code, Au's d orbitals hold 9.65 electrons, and dxy + dx²−y² − (dxz + dyz)/2 − dz² is −0.02, with z along the axis of Vzz. These counts move charge from anions to cations, so they compare only between sites with like neighbours, and to about 0.03 electron. A positive imbalance makes Vzz more positive, but uneven p orbitals, which aren't counted, often outweigh it.", "The isomer shift is against a source in Pt, from the density at the nucleus by a straight line that is fitted to the measured shifts of 12 sites. It misses those by nearly a fifth of their range, so the shift isn't given as a value.", "The remaining notes are on the crystal's structure and ground state.", "Another structure of this formula, one from Alexandria in space group P4/mmm, lies 52 meV per atom below the crystal."]}, "run_times": {"this_property": ["r²SCAN single point with electric field gradients (4 atoms, 16,000 k-points): 2.0 min on 4 vCPUs (Intel Xeon).", "r²SCAN single point with electric field gradients on a coarser k-mesh as a check (4 atoms, 6,400 k-points): 52 s on 4 vCPUs (Intel Xeon).", "r²SCAN single point (4 atoms, 3,456 k-points): 29 s on 4 vCPUs (Intel Xeon).", "Together these used 13 vCPU-minutes."]}}